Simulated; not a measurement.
{"material": "amorphous Si₇₂Y₂₈ oxynitride with 54% N", "family": "silicate glasses and oxynitrides", "design": {"base": "Si", "second": "Y", "second_percent": 28, "third": null, "third_percent": 0, "fourth": null, "fourth_percent": 0, "nitrogen": 54}, "nominal_atomic_percent": {"N": 32.09, "O": 27.34, "Si": 29.21, "Y": 11.36}, "method": "One cell of this glass, which learned potentials quenched from the melt and DFT then relaxed. One cell's values scatter about the glass's. Springs kept the hot anions from pairing. So fast a quench leaves more disorder than a real glass has, and the composition may really crystallise or unmix. VASP then calculated the cells in r²SCAN+rVV10 at one k-point, without spin. A cell counts as relaxed if no force is over 0.15 eV/Å. A learned potential proposes how the ions follow a strain or a field, and directions in which it slides are pinned. That can leave one cell's modulus a fifth too high. The moduli are Voigt's averages, an upper bound. Neighbours are counted within 1.32 times the cation's usual distance to its three nearest anions, and their means are over the cations. The mean bond length averages each kind of bond's median. The formation energy is from the elements' crystals and molecules, whose runs had their own cutoff and k-meshes, with no correction. The electrons' responses are plain r²SCAN's. The spectrum is of independent electrons on a finer mesh, with the empty bands raised by HSE06's shift. Tauc's line is fitted where α is 30,000 to 200,000 per cm, and no gap is given where it ends well below the cells' lowest transitions. The index is at 633 nm, from ε∞ in a finite field, with that spectrum's dispersion.", "check_against_measurements": {"summary": "Against measurements on dense films and bulk glasses of oxides and oxynitrides, this method's mean error, and its root-mean-square error in a change, were: density 1% low and 5% (45 cases); Young's modulus 18% low and 21% (29 cases); index 1% high and 3% (34 cases); dielectric constant κ 3% low and 37% (76 cases); Tauc gap 13% low and 23% (31 cases, and 1 with no value). Over amorphous materials of all sorts, they were 1% high and 2% for 50 bond lengths, and 1% high and 13% for 53 coordination numbers. No formation energy or thermal conductivity was compared.", "properties": {"density": {"bar": "met", "least_change_taken_as_resolved": "12%"}, "Young's modulus": {"bar": "missed, with an error in a change of 21% (23% among films), against a bar of 11% and 64% for predicting no change", "least_change_taken_as_resolved": "26%"}, "refractive index": {"bar": "missed, with an error in a change of 4.1% among films, against a bar of 3.5% and 19% for predicting no change", "least_change_taken_as_resolved": "7%"}, "dielectric constant κ": {"bar": "missed, with an error in a change of 37% (45% among films), against a bar of 15% and 90% for predicting no change", "least_change_taken_as_resolved": "45%"}, "Tauc gap": {"bar": "missed, with an error in a change of 23%, against a bar of 9% and 39% for predicting no change", "least_change_taken_as_resolved": "26%"}, "mean bond length": {"bar": "missed, with an error in a change of 2.7% among films, against a bar of 2% and 22% for predicting no change", "least_change_taken_as_resolved": "4%"}, "mean coordination number": {"bar": "missed, with an error in a change of 13% (15% among films), against a bar of 10% and 69% for predicting no change", "least_change_taken_as_resolved": "17%"}}}, "atoms_in_the_cell": {"N": 31, "O": 28, "Si": 29, "Y": 11}, "density_g_per_cm3": 3.736, "youngs_modulus_gpa": 163.139, "mean_coordination": 4.7, "mean_bond_length_angstrom": 1.965, "formation_energy_ev_per_atom": -2.179, "static_dielectric_constant": 11.668, "refractive_index": 1.964, "tauc_gap_ev": 4.443, "bulk_modulus_gpa": 125.881, "shear_modulus_gpa": 63.528, "electronic_dielectric_constant": 3.748, "hse06_gap_between_levels_at_gamma_ev": 4.215, "failures": [], "structure_from_the_learned_potential": {"cubic_cell_side_angstrom": 10.609, "positions_angstrom": {"N": [[10.232, 0.259, 0.184], [2.48, 0.948, 10.483], [5.881, 6.056, 4.0], [5.709, 3.262, 4.426], [7.836, 4.23, 3.515], [2.981, 4.717, 10.45], [9.065, 5.858, 6.88], [9.491, 8.266, 0.463], [5.363, 4.419, 1.658], [1.382, 0.578, 2.546], [5.426, 0.299, 4.869], [3.764, 5.559, 7.884], [0.179, 0.698, 5.546], [6.508, 8.941, 3.4], [9.607, 8.759, 6.256], [10.336, 2.629, 7.574], [4.828, 3.21, 9.342], [4.941, 0.445, 8.771], [4.268, 9.217, 0.052], [1.789, 3.112, 3.332], [5.571, 6.15, 10.105], [3.89, 6.902, 1.619], [9.507, 6.719, 4.286], [0.746, 5.145, 8.582], [0.317, 8.96, 3.786], [8.495, 6.271, 1.753], [3.102, 1.967, 5.143], [7.492, 10.217, 0.765], [7.28, 1.273, 3.01], [1.819, 8.839, 1.26], [3.249, 9.416, 3.555]], "O": [[0.194, 10.374, 8.184], [2.623, 9.638, 8.619], [8.489, 2.463, 5.384], [0.628, 2.613, 0.982], [8.664, 0.607, 7.165], [2.386, 3.13, 8.084], [1.191, 4.009, 5.921], [4.755, 8.12, 5.257], [5.618, 1.355, 0.864], [3.891, 1.435, 2.659], [3.153, 9.822, 6.239], [2.41, 7.234, 9.832], [1.422, 6.599, 3.118], [7.169, 2.393, 8.624], [8.462, 9.581, 8.976], [7.303, 7.592, 5.692], [8.891, 5.827, 9.655], [8.033, 2.465, 0.557], [5.383, 2.351, 6.773], [5.207, 7.76, 7.965], [0.438, 6.049, 0.441], [1.611, 7.265, 5.593], [10.522, 7.599, 8.504], [9.727, 2.236, 3.12], [6.485, 5.232, 7.894], [10.369, 4.639, 2.667], [8.55, 10.166, 4.367], [3.419, 4.801, 4.803]], "Si": [[4.555, 5.654, 0.745], [0.617, 7.27, 4.288], [1.058, 0.982, 0.861], [2.379, 3.637, 4.868], [6.945, 10.501, 4.053], [2.495, 1.551, 3.458], [1.703, 9.509, 2.789], [6.181, 7.604, 4.51], [9.027, 5.422, 3.087], [8.935, 9.768, 0.064], [10.086, 9.886, 4.974], [5.259, 6.175, 8.429], [4.12, 9.661, 4.979], [3.538, 4.166, 8.813], [8.25, 2.55, 3.702], [7.183, 1.252, 1.254], [6.034, 4.51, 3.281], [9.902, 6.12, 8.292], [8.88, 7.179, 5.88], [5.563, 1.996, 8.405], [0.311, 3.158, 2.514], [1.64, 5.708, 10.018], [3.144, 8.018, 0.642], [0.954, 3.811, 7.525], [9.648, 1.685, 6.317], [4.906, 2.012, 5.196], [9.481, 6.574, 0.435], [3.57, 10.502, 9.686], [9.427, 9.777, 7.604]], "Y": [[6.114, 9.171, 9.342], [0.839, 8.984, 9.858], [8.664, 8.397, 2.599], [3.877, 2.715, 0.861], [9.176, 1.76, 9.302], [4.882, 10.126, 2.039], [1.945, 0.773, 7.131], [7.024, 4.273, 6.072], [6.882, 4.313, 10.092], [3.434, 6.66, 3.829], [2.929, 7.692, 7.328]]}}, "structure_relaxed_by_dft": {"cubic_cell_side_angstrom": 10.593, "positions_angstrom": {"N": [[10.218, 0.252, 0.2], [2.476, 0.95, 10.459], [5.862, 6.054, 3.981], [5.694, 3.254, 4.42], [7.819, 4.218, 3.514], [2.988, 4.722, 10.425], [9.046, 5.831, 6.868], [9.455, 8.242, 0.456], [5.36, 4.409, 1.651], [1.389, 0.578, 2.551], [5.412, 0.3, 4.878], [3.783, 5.553, 7.863], [0.192, 0.696, 5.529], [6.493, 8.926, 3.399], [9.583, 8.743, 6.24], [10.324, 2.631, 7.554], [4.821, 3.2, 9.325], [4.932, 0.438, 8.75], [4.262, 9.198, 0.045], [1.789, 3.12, 3.32], [5.572, 6.161, 10.095], [3.881, 6.891, 1.617], [9.492, 6.695, 4.278], [0.747, 5.15, 8.562], [0.309, 8.941, 3.771], [8.464, 6.246, 1.75], [3.097, 1.978, 5.136], [7.473, 10.198, 0.793], [7.259, 1.276, 3.01], [1.815, 8.824, 1.261], [3.249, 9.38, 3.552]], "O": [[0.194, 10.372, 8.181], [2.614, 9.615, 8.607], [8.479, 2.445, 5.373], [0.642, 2.614, 0.972], [8.66, 0.602, 7.146], [2.387, 3.135, 8.053], [1.182, 4.021, 5.899], [4.753, 8.113, 5.265], [5.612, 1.36, 0.845], [3.887, 1.433, 2.656], [3.133, 9.815, 6.228], [2.397, 7.228, 9.813], [1.421, 6.583, 3.109], [7.167, 2.372, 8.618], [8.447, 9.598, 8.98], [7.292, 7.568, 5.686], [8.88, 5.787, 9.645], [8.033, 2.465, 0.571], [5.389, 2.353, 6.765], [5.217, 7.758, 7.946], [0.433, 6.044, 0.437], [1.605, 7.259, 5.586], [10.464, 7.604, 8.482], [9.717, 2.23, 3.111], [6.496, 5.218, 7.906], [10.347, 4.634, 2.65], [8.534, 10.151, 4.36], [3.422, 4.807, 4.788]], "Si": [[4.556, 5.653, 0.746], [0.61, 7.253, 4.279], [1.058, 0.975, 0.862], [2.377, 3.646, 4.853], [6.928, 10.486, 4.054], [2.491, 1.558, 3.46], [1.703, 9.494, 2.789], [6.171, 7.59, 4.506], [9.007, 5.406, 3.087], [8.915, 9.756, 0.086], [10.071, 9.873, 4.964], [5.269, 6.175, 8.418], [4.113, 9.648, 4.978], [3.543, 4.163, 8.791], [8.237, 2.542, 3.691], [7.174, 1.256, 1.261], [6.02, 4.504, 3.278], [9.879, 6.108, 8.276], [8.87, 7.157, 5.872], [5.559, 1.984, 8.395], [0.312, 3.156, 2.501], [1.635, 5.697, 10.003], [3.135, 8.003, 0.64], [0.949, 3.815, 7.504], [9.645, 1.679, 6.301], [4.896, 2.012, 5.193], [9.456, 6.553, 0.438], [3.563, 10.48, 9.664], [9.417, 9.75, 7.597]], "Y": [[6.114, 9.146, 9.327], [0.822, 8.966, 9.841], [8.642, 8.374, 2.598], [3.866, 2.712, 0.854], [9.17, 1.746, 9.29], [4.876, 10.124, 2.022], [1.948, 0.784, 7.139], [7.006, 4.239, 6.088], [6.895, 4.316, 10.093], [3.431, 6.672, 3.818], [2.931, 7.678, 7.319]]}}, "run_times": ["melt and quench on the learned potential PET-MAD-S 1.6 (with VASP's single points, to correct its pressure), 6 runs (96 to 99 atoms): 6,123 to 7,367 s each on 4 vCPUs (AMD EPYC).", "r²SCAN+rVV10 relaxation in VASP, 6 runs (96 to 99 atoms): 255 to 548 s each on 16 vCPUs (AMD EPYC).", "r²SCAN response to a field in VASP, 4 runs (96 to 99 atoms): 688 to 2,614 s each on 16 vCPUs (AMD EPYC, Intel Xeon).", "r²SCAN+rVV10 force constants in VASP, 4 runs (96 to 99 atoms): 418 to 736 s each on 16 vCPUs (AMD EPYC).", "r²SCAN+rVV10 elastic constants in VASP, 6 runs (96 to 99 atoms): 535 to 1,932 s each on 16 vCPUs (AMD EPYC, Intel Xeon).", "HSE06 levels in VASP, 4 runs (96 to 99 atoms): 118 to 226 s each on 16 vCPUs (AMD EPYC, Intel Xeon).", "r²SCAN optical spectrum in VASP, 4 runs (96 to 99 atoms): 369 to 1,067 s each on 16 vCPUs (AMD EPYC, Intel Xeon)."]}